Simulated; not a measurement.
{"formula": "MoTe2", "space_group": "P-6m2", "property": "Seebeck coefficient against doping and temperature", "of": {"carriers": "electrons"}, "method": {"name": "Boltzmann equation at a constant relaxation time, on HSE06's bands with spin–orbit coupling, as our own script fitted them to its levels and r²SCAN's", "program": "The DFT code and BoltzTraP2 26.3.1", "known_error": "In our tests on 16 doped crystals with gaps under 1 eV in r²SCAN, it missed 66 measured coefficients by 20 μV/K in the median, and nine in ten by under 70. Our checks add no k-points between the lines that a note describes, so a value can occasionally be off by several times what they show, above all where many bands cross near an edge, as in a supercell."}, "notes": ["Each mass is that of one parabolic band with as many electrons and the same conductivity or Seebeck coefficient. Those are of the electrons alone, and count the undoped crystal's own among them.", "The values without an axis are for grains of all orientations side by side.", "While one sign of carrier conducts, the coefficient depends on how the relaxation time changes with energy, and not on its length. The second set of values has scattering in proportion to the density of states, which in doped crystals missed measurements by more, nearly always falling short, and sometimes had the wrong sign.", "Doping only moves the Fermi level in the static crystal's bands, which is crude at 10²¹ per cm³. Phonon drag and polarons are left out, and whether the crystal can be so doped or so heated isn't calculated.", "The remaining notes are on the crystal's structure and ground state.", "Without spin–orbit coupling, a narrow gap in r²SCAN+rVV10 of a compound of Sb, Te, Hg or Tl can be too wide as well as too narrow."], "caution": "Some of these results are doubtful; see the notes after them.", "structure": {"cell": {"a": 3.547, "c": 28.715}, "sites": [["Mo", "1a", 0, 0, 0], ["Mo", "1d", "1/3", "2/3", 0.5], ["Mo", "2g", 0, 0, 0.2523], ["Te", "2g", 0, 0, 0.4376], ["Te", "2h", "1/3", "2/3", 0.0624], ["Te", "2i", "2/3", "1/3", 0.1899], ["Te", "2i", "2/3", "1/3", 0.3147]], "relaxed_in": "r²SCAN+rVV10", "starting_structure": "a calculated one from the Open Quantum Materials Database"}, "values": {"net_doping_per_cm3": [1e+18, 1e+19, 1e+20, 1e+21], "seebeck_coefficient_microvolt_per_K": {"300 K": [-606, -409, -218, -78], "600 K": [-703, -505, -310, -134], "900 K": [-700, -557, -360, -173]}, "seebeck_coefficient_with_scattering_by_density_of_states_microvolt_per_K": {"300 K": [-547, -349, -161, -34], "600 K": [-638, -440, -245, -78], "900 K": [-568, -494, -299, -117]}, "seebeck_coefficient_by_axis_microvolt_per_K": {"a": {"300 K": [-607, -410, -220, -76], "600 K": [-702, -504, -308, -130], "900 K": [-682, -553, -357, -168]}, "c": {"300 K": [-604, -407, -214, null], "600 K": [null, null, null, null], "900 K": [null, null, null, null]}}, "conductivity_over_relaxation_time_1e18_per_ohm_m_s": {"300 K": [0.044, 0.44, 4.3, 33], "600 K": [0.035, 0.35, 3.4, 29], "900 K": [0.031, 0.29, 2.8, 25]}, "conductivity_over_relaxation_time_by_axis_1e18_per_ohm_m_s": {"a": {"300 K": [0.05, 0.5, 4.8, 39], "600 K": [0.04, 0.4, 3.9, 33], "900 K": [0.035, 0.32, 3.2, 28]}, "c": {"300 K": [0.032, 0.32, 3.1, null], "600 K": [null, null, null, null], "900 K": [null, null, null, null]}}, "undoped_seebeck_coefficient_microvolt_per_K": {"600 K": -248, "900 K": -165}, "undoped_seebeck_coefficient_with_scattering_by_density_of_states_microvolt_per_K": {"600 K": 384, "900 K": 208}, "undoped_seebeck_coefficient_by_axis_microvolt_per_K": {"a": {"600 K": -92, "900 K": -51}, "c": {"600 K": null, "900 K": null}}, "undoped_conductivity_over_relaxation_time_1e18_per_ohm_m_s": {"600 K": 0.00013, "900 K": 0.011}, "undoped_conductivity_over_relaxation_time_by_axis_1e18_per_ohm_m_s": {"a": {"600 K": 0.00017, "900 K": 0.013}, "c": {"600 K": null, "900 K": null}}, "undoped_carriers_of_each_sign_per_cm3": {"600 K": 2200000000000000.0, "900 K": 2.2e+17}, "fermi_level_above_the_conduction_band_bottom_eV": {"300 K": [-0.12, -0.05, 0.01, 0.12], "600 K": [-0.3, -0.18, -0.05, 0.1], "900 K": [-0.5, -0.32, -0.14, 0.06]}, "conductivity_mass_in_electron_masses": {"300 K": [0.64, 0.64, 0.66, 0.85], "600 K": [0.8, 0.8, 0.82, 0.96], "900 K": [0.98, 0.99, 1.0, 1.1]}, "seebeck_mass_in_electron_masses": {"300 K": [2.4, 2.4, 2.4, 2.7], "600 K": [2.5, 2.5, 2.6, 2.6], "900 K": [2.5, 2.5, 2.5, 2.5]}, "highest_power_factor_over_relaxation_time_1e10_W_per_m_K2_s": {"300 K": 24, "600 K": 54, "900 K": 74}, "doping_at_that_power_factor_per_cm3": {"300 K": 3e+20, "600 K": 7e+20, "900 K": 1e+21}, "seebeck_coefficient_at_that_power_factor_microvolt_per_K": {"300 K": -142, "600 K": -158, "900 K": -173}, "gap_of_these_bands_eV": 1.17}, "ground_state": {"method": "r²SCAN+rVV10", "program": "dft", "energy_above_hull_meV_per_atom": 8, "magnetic_order": "none"}, "notes_on_the_results": {"notes": ["The bands are r²SCAN's, corrected by a fit to HSE06's own levels at 35 k-points. Near the edges the fit misses a point that is left out of it by about 6 meV, on average.", "The bands have a gap of 1.17 eV, against a gap of 0.95 eV in r²SCAN with spin–orbit coupling.", "The sums count the calculated bands' states within 1.2 eV of the band edges, with BoltzTraP2's limit on the Fermi function's argument (fd._FD_XMAX) set to 60. For the second set, our script finds the mean squared velocity at each energy in bins of 0.005 meV, on up to eight randomly shifted k-meshes.", "BoltzTraP2 interpolated the bands from 414 k-points that symmetry leaves distinct, and misses further points near the edges by about 3 meV. The crystal's lattice planes lie up to 28.7 Å apart, so each k-point near a band edge was put on a line of 16 across the zone, at right angles to those planes. As a check, the sums were repeated with lines of half as many, and with a Fourier series that is smoother from one line to the next, each time with other random shifts. That changes the given tables of Seebeck coefficients and conductivities by 5% or less, with a coefficient's size taken as at least 86 μV/K and at most 500. Any that it changes by over 5%, or doesn't give, is null, as is an axis's coefficient wherever its conductivity is. So is any mass or power factor that rests on one, or itself changes by over 10%, or whose best doping isn't settled.", "The undoped crystal's own electrons and holes change the coefficient by 10 μV/K or more up to 10¹⁸ per cm³ at 900 K, and the second set's often at heavier doping and lower temperature too. Those values hang on the gap, and on giving electrons and holes the same relaxation time.", "The undoped values hang on the gap, and the coefficient above all on the assumption that electrons and holes have the same relaxation time. At 600 and 900 K the two sets disagree even in its sign, so the bands alone don't settle it. At 600 K they hold only for a perfect crystal, since a real one's defects can outnumber so few carriers. At 300 K so few carriers cross the gap that they aren't given.", "The highest power factor is sought among the dopings of 10¹⁷ to 10²¹ per cm³ that give the coefficient the carriers' own sign, and leave the Fermi level within 0.5 eV of the gap. At 900 K it is still rising at one of those limits.", "The remaining notes are on the crystal's structure and ground state.", "The crystal lies 8 meV per atom above another structure of this formula, a measured one (COD 9009147) in space group P6_3/mmc."]}, "run_times": {"this_property": ["r²SCAN single point, 2 runs (12 atoms): 7 s (49 k-points) and 28 s (242 k-points) on 4 vCPUs (AMD EPYC).", "r²SCAN single point with band energies, 3 runs (12 atoms, 49 k-points): from 10 s (bands at 14 k-points) to 16 s (bands at 39 k-points) on 4 vCPUs (AMD EPYC), summing to 38 s.", "r²SCAN+SOC single point with band energies, 6 runs (12 atoms, 49 k-points): from 11 s (bands at 5 k-points) to 46 s (bands at 41 k-points) on 16 vCPUs (AMD EPYC), summing to 2.5 min.", "Gaussian-process model of a hybrid's correction to the bands, 3 runs: 1 to 2 s each on 4 vCPUs (AMD EPYC), summing to 4 s.", "HSE06+SOC single point with band energies, 5 runs (12 atoms, 25 k-points, bands at 6 k-points, light settings): 97 s to 2.8 min each on 32 vCPUs (AMD EPYC), summing to 12 min.", "r²SCAN+SOC single point with band energies, 4 runs (12 atoms, 49 k-points): from 70 s (bands at 77 k-points) to 74 s (bands at 76 k-points) on 16 vCPUs (Intel Xeon), summing to 4.8 min.", "BoltzTraP2, band interpolation and Boltzmann transport, 3 runs (12 atoms, 36 bands): from 59 s (230 irreducible k-points) to 3.3 min (414 irreducible k-points) on 4 vCPUs (AMD EPYC), summing to 7.6 min.", "Together these used 8.9 vCPU-hours."]}}